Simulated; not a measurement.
{"formula": "ZrNiAuAl", "space_group": "P6_3mc", "property": "magnetic moments under pressure", "method": {"name": "r²SCAN, from cells of slightly less and more volume with the shape and atoms relaxed, at 0 K", "program": "dft", "known_error": "In our tests of r²SCAN on three strongly magnetic metals, the net moment's fall with pressure was within 12% of the measured one in two of them, but three times too small in YFe₂, and in 29 crystals whose d ln m/d ln V was 1 or more, another meta-GGA found no magnetic order in half, and typically differed by a factor of two in the rest."}, "notes": ["The values leave out spin–orbit coupling."], "caution": "The crystal's structure or ground state is in some doubt; see the notes after the results.", "structure": {"cell": {"a": 4.255, "c": 8.377}, "sites": [["Zr", "2b", "1/3", "2/3", 0], ["Ni", "2b", "1/3", "2/3", 0.3355], ["Au", "2b", "1/3", "2/3", 0.6654], ["Al", "2a", 0, 0, 0.2754]], "relaxed_in": "r²SCAN", "starting_structure": "a calculated one from the Open Quantum Materials Database"}, "values": {"log_moment_slope_with_log_volume": 1.5, "hydrostatic_bulk_modulus_GPa": 156}, "ground_state": {"method": "r²SCAN", "program": "dft", "energy_above_hull_meV_per_atom": 35, "magnetic_order": "ferromagnetic", "kind_of_order_is_decided_in_this_method": false}, "notes_on_the_results": {"notes": ["With 2% less and more volume (steps of 0.02 in ln V), and the shape and atoms relaxed, in the same magnetic order, the pressure changes by +3.27 and −2.98 GPa, which is a bulk modulus of 156 GPa. Each 1% of volume changes a by 0.33% and c by 0.35%.", "The integral of the spin density's size, which is 0.07 μB per atom, changes by −2.93% when squeezed and by +3.08% when stretched, so d ln m/d ln V is 1.50. The net moment changes by −0.006 and +0.006 μB per formula unit.", "The remaining notes are on the crystal's structure and ground state.", "The magnetic order is undecided, since the lowest states are too close to rank with confidence. DFT often gives a metal weak moments that the real one lacks, so this one's may not be real."]}, "run_times": {"this_property": ["r²SCAN relaxation in a fixed cell, 5 runs (8 atoms, 864 k-points, spin-polarised): from 23 s (2 steps) to 51 s (4 steps) on 16 vCPUs (Intel Xeon), summing to 2.9 min."]}}